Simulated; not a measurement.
{"material": "monolayer WSSe (Se side down) on Ru(10-11)", "family": "contacts to monolayer semiconductors", "design": {"channel": "Se-down-WSSe", "contact": "Ru", "face": "(10-11)"}, "system": "monolayer WSSe (Se side down) on Ru(10-11)", "channel": "WSSe (Se side down)", "contact": "Ru", "contact_structure": "hcp", "contact_face": "(10-11)", "method": "One unstrained sheet on a slab of the contact, relaxed in r²SCAN+rVV10 by our DFT code, with 0.1 eV of Gaussian smearing, from a structure that the learned potential PET-MAD had chosen and relaxed. The free sheet's HSE06 band edges, with spin–orbit shifts from r²SCAN in VASP, are placed by the electrostatic potential at the sheet's innermost atoms. The values are the cells' weighted mean.", "check_against_measurements": {"summary": "Against published spectra of 18 monolayers on clean conductors (such as those of Bruix et al.), hole barriers were 0.20 eV off (root mean square, and 0.64 at worst), and the change from one channel to another 0.13 eV off, while three monolayer transistors' electron barriers (Xing et al. and Liu et al.) were 0.16 to 0.63 eV under the calculated ones. The change from one contact to another is much less sure: in those spectra it was 0.23 eV off, no better than predicting no change (0.20), and in devices, mostly of thicker flakes that were calculated as one sheet, it was 0.34 eV off against 0.42, a gain that rests on one laboratory's series, with only 5 of 14 large calculated changes measured at half their size or more. One more measured contact gave no result, as its relaxation didn't settle. A later comparison, with one spectrum each of MoSSe, WSSe, PtTe₂, phosphorene, arsenene and PbI₂ (such as that of Sakano et al.), was worse: their hole barriers were 0.38 eV off (0.73 for phosphorene), and a change of channel 0.41 eV, against 0.73 for predicting none. Beyond those, only the dichalcogenides of Mo and W, PtSe₂, InSe and GaSe were compared. The other properties, the metallic compounds and most of the other contacts weren't.", "properties": {"electron barrier": {"bar": "missed, with an error of 0.23 eV in a change of contact in spectra, against 0.20 for predicting no change, though it met the bar in devices and, over all the spectra, for a change of channel", "least_change_taken_as_resolved": "0.45 eV"}, "hole barrier": {"bar": "missed, with an error of 0.23 eV in a change of contact in spectra, against 0.20 for predicting no change, though it met the bar in devices and, over all the spectra, for a change of channel", "least_change_taken_as_resolved": "0.45 eV"}}, "failed": {"a barrier's change between two contacts, against spectra": "an error in a change of 0.23 eV, against a bar of 0.40 and 0.20 for predicting no change, though it beat that against devices"}}, "limits": "This is an ideal, clean and static contact to an undoped sheet, unlike a metal that is evaporated straight onto one. The free sheet's edges are moved rigidly, which leaves out the contact's screening of the gap and the mixing of their states. Barriers read from transistors can be far lower. Only pure Fe, Co and Ni have spin, and no charge density wave is looked for, though a contact's free top layer can relax into one. The sheet can shift one thin slab's work function by up to about 0.3 eV.", "notes": ["its edges are moved with the potential at its middle, so once carriers enter a band that lies on one side, the barriers can be off by about 0.3 eV"], "caution": "Some of these results are doubtful; see the notes after them.", "definitions": "The electron barrier is the sheet's conduction edge less the Fermi level, and the hole barrier the Fermi level less its valence edge. The spacing is between the two facing planes of atoms. The work of separation parts the two without letting either relax.", "free_sheet": {"structure": "Janus 2H", "lattice_A": [3.233, 3.233], "ionisation_energy_eV": 5.216, "electron_affinity_eV": 3.286}, "values": {"electron_barrier_eV": 0.995, "hole_barrier_eV": 0.935, "work_function_of_slab_underside_eV": 5.003, "vacuum_level_change_on_adding_sheet_eV": -0.056, "rigid_work_of_separation_J_per_m2": 1.352, "spacing_between_outer_planes_A": 2.302}, "cells": [{"contact_thickness": "10 planes", "contact_strains": [0.0384, -0.0004], "area_A2": 54.31, "weight": 0.5, "values": {"electron_barrier_eV": 0.995, "hole_barrier_eV": 0.935, "work_function_of_slab_underside_eV": 5.021, "vacuum_level_change_on_adding_sheet_eV": -0.075, "rigid_work_of_separation_J_per_m2": 1.33, "spacing_between_outer_planes_A": 2.305}, "largest_force_eV_per_A": 0.012, "structure_from_learned_potential": {"cell_A": [[0.0, 5.6, 0.0], [-9.699, 0.0, 0.0], [0.0, 0.0, 27.904]], "symbols": ["W", "S", "Se", "W", "S", "Se", "W", "S", "Se", "W", "S", "Se", "W", "S", "Se", "W", "S", "Se", "Ru", "Ru", "Ru", "Ru", "Ru", "Ru", "Ru", "Ru", "Ru", "Ru", "Ru", "Ru", "Ru", "Ru", "Ru", "Ru", "Ru", "Ru", "Ru", "Ru", "Ru", "Ru", "Ru", "Ru", "Ru", "Ru", "Ru", "Ru", "Ru", "Ru", "Ru", "Ru", "Ru", "Ru", "Ru", "Ru", "Ru", "Ru", "Ru", "Ru"], "positions_A": [[-10.45, 4.355, 19.385], [-10.446, 6.242, 20.897], [-10.392, 6.205, 17.665], [-12.044, 7.204, 19.336], [-12.072, 9.04, 20.898], [-12.043, 9.096, 17.617], [-7.21, 4.366, 19.353], [-7.182, 6.219, 20.902], [-7.203, 6.207, 17.623], [-8.797, 7.138, 19.38], [-8.815, 9.022, 20.904], [-8.852, 8.989, 17.672], [-3.96, 4.396, 19.35], [-3.96, 6.262, 20.874], [-3.973, 6.283, 17.638], [-5.594, 7.173, 19.35], [-5.581, 9.045, 20.876], [-5.593, 9.056, 17.632], [0.04, 0.024, 15.309], [0.106, 2.832, 15.322], [-4.735, 1.369, 15.315], [-4.812, 4.18, 15.302], [-7.01, 0.031, 15.064], [-6.986, 2.779, 14.987], [-2.13, 1.42, 14.975], [-2.158, 4.173, 15.067], [-8.576, 4.2, 13.384], [-8.576, 1.4, 13.384], [-3.726, 5.6, 13.384], [-3.726, 2.8, 13.384], [-5.964, 4.2, 13.031], [-5.964, 1.4, 13.031], [-1.114, 0.0, 13.031], [-1.114, 2.8, 13.031], [-7.452, 2.8, 11.321], [-7.452, 5.6, 11.321], [-2.602, 4.2, 11.321], [-2.602, 1.4, 11.321], [-4.84, 2.8, 10.979], [-4.84, 0.0, 10.979], [-9.69, 4.2, 10.979], [-9.69, 1.4, 10.979], [-6.329, 1.4, 9.259], [-6.329, 4.2, 9.259], [-1.479, 2.8, 9.259], [-1.479, 5.6, 9.259], [-3.717, 1.4, 8.941], [-3.717, 4.2, 8.941], [-8.566, 2.8, 8.941], [-8.566, 0.0, 8.941], [-5.205, 5.6, 7.289], [-5.205, 2.8, 7.289], [-0.356, 1.4, 7.289], [-0.356, 4.2, 7.289], [-2.593, 0.0, 7.0], [-2.593, 2.8, 7.0], [-7.443, 1.4, 7.0], [-7.443, 4.2, 7.0]]}, "structure_after_dft": {"cell_A": [[0.0, 5.6, 0.0], [-9.699, 0.0, 0.0], [0.0, 0.0, 27.904]], "symbols": ["W", "S", "Se", "W", "S", "Se", "W", "S", "Se", "W", "S", "Se", "W", "S", "Se", "W", "S", "Se", "Ru", "Ru", "Ru", "Ru", "Ru", "Ru", "Ru", "Ru", "Ru", "Ru", "Ru", "Ru", "Ru", "Ru", "Ru", "Ru", "Ru", "Ru", "Ru", "Ru", "Ru", "Ru", "Ru", "Ru", "Ru", "Ru", "Ru", "Ru", "Ru", "Ru", "Ru", "Ru", "Ru", "Ru", "Ru", "Ru", "Ru", "Ru", "Ru", "Ru"], "positions_A": [[-10.474, 4.371, 19.352], [-10.472, 6.265, 20.846], [-10.413, 6.224, 17.628], [-12.065, 7.236, 19.298], [-12.094, 9.062, 20.861], [-12.051, 9.12, 17.569], [-7.22, 4.396, 19.314], [-7.2, 6.236, 20.867], [-7.226, 6.226, 17.576], [-8.812, 7.152, 19.347], [-8.828, 9.042, 20.853], [-8.868, 9.004, 17.634], [-3.974, 4.416, 19.314], [-3.977, 6.285, 20.831], [-4.001, 6.31, 17.609], [-5.621, 7.191, 19.319], [-5.593, 9.069, 20.832], [-5.615, 9.07, 17.598], [0.012, 0.016, 15.302], [0.084, 2.843, 15.299], [-4.754, 1.352, 15.291], [-4.839, 4.18, 15.297], [-7.044, 0.041, 15.043], [-7.011, 2.77, 14.974], [-2.159, 1.426, 14.96], [-2.188, 4.162, 15.046], [-8.576, 4.2, 13.387], [-8.576, 1.4, 13.387], [-3.726, 5.6, 13.387], [-3.726, 2.8, 13.387], [-5.964, 4.2, 13.024], [-5.964, 1.4, 13.024], [-1.114, 0.0, 13.024], [-1.114, 2.8, 13.024], [-7.452, 2.8, 11.334], [-7.452, 5.6, 11.334], [-2.602, 4.2, 11.334], [-2.602, 1.4, 11.334], [-4.84, 2.8, 10.985], [-4.84, 0.0, 10.985], [-9.69, 4.2, 10.985], [-9.69, 1.4, 10.985], [-6.329, 1.4, 9.284], [-6.329, 4.2, 9.284], [-1.479, 2.8, 9.284], [-1.479, 5.6, 9.284], [-3.717, 1.4, 8.944], [-3.717, 4.2, 8.944], [-8.566, 2.8, 8.944], [-8.566, 0.0, 8.944], [-5.205, 5.6, 7.332], [-5.205, 2.8, 7.332], [-0.356, 1.4, 7.332], [-0.356, 4.2, 7.332], [-2.593, 0.0, 7.044], [-2.593, 2.8, 7.044], [-7.443, 1.4, 7.044], [-7.443, 4.2, 7.044]]}}, {"contact_thickness": "12 planes", "contact_strains": [0.0384, -0.0004], "area_A2": 54.31, "weight": 0.5, "values": {"electron_barrier_eV": 0.996, "hole_barrier_eV": 0.934, "work_function_of_slab_underside_eV": 4.986, "vacuum_level_change_on_adding_sheet_eV": -0.037, "rigid_work_of_separation_J_per_m2": 1.375, "spacing_between_outer_planes_A": 2.298}, "largest_force_eV_per_A": 0.015, "structure_from_learned_potential": {"cell_A": [[0.0, 5.6, 0.0], [-9.699, 0.0, 0.0], [0.0, 0.0, 29.939]], "symbols": ["W", "S", "Se", "W", "S", "Se", "W", "S", "Se", "W", "S", "Se", "W", "S", "Se", "W", "S", "Se", "Ru", "Ru", "Ru", "Ru", "Ru", "Ru", "Ru", "Ru", "Ru", "Ru", "Ru", "Ru", "Ru", "Ru", "Ru", "Ru", "Ru", "Ru", "Ru", "Ru", "Ru", "Ru", "Ru", "Ru", "Ru", "Ru", "Ru", "Ru", "Ru", "Ru", "Ru", "Ru", "Ru", "Ru", "Ru", "Ru", "Ru", "Ru", "Ru", "Ru", "Ru", "Ru", "Ru", "Ru", "Ru", "Ru", "Ru", "Ru"], "positions_A": [[-15.303, 2.951, 21.419], [-15.301, 4.838, 22.932], [-15.246, 4.801, 19.699], [-16.899, 5.8, 21.37], [-16.926, 7.636, 22.933], [-16.896, 7.692, 19.651], [-12.064, 2.962, 21.388], [-12.036, 4.816, 22.937], [-12.057, 4.804, 19.657], [-13.651, 5.735, 21.414], [-13.669, 7.618, 22.939], [-13.706, 7.585, 19.708], [-8.814, 2.992, 21.384], [-8.814, 4.859, 22.908], [-8.827, 4.879, 19.672], [-10.448, 5.77, 21.384], [-10.435, 7.641, 22.909], [-10.447, 7.653, 19.666], [0.115, -0.031, 17.348], [0.038, 2.781, 17.335], [-4.744, 1.432, 17.356], [-4.809, 4.223, 17.342], [-6.98, 0.021, 17.008], [-7.007, 2.774, 17.099], [-2.137, 1.379, 17.02], [-2.16, 4.231, 17.097], [-8.576, 4.2, 15.418], [-8.576, 1.4, 15.418], [-3.726, 5.6, 15.418], [-3.726, 2.8, 15.418], [-5.964, 4.2, 15.067], [-5.964, 1.4, 15.067], [-1.114, 0.0, 15.067], [-1.114, 2.8, 15.067], [-7.452, 2.8, 13.348], [-7.452, 5.6, 13.348], [-2.602, 4.2, 13.348], [-2.602, 1.4, 13.348], [-4.84, 2.8, 13.002], [-4.84, 0.0, 13.002], [-9.69, 4.2, 13.002], [-9.69, 1.4, 13.002], [-6.329, 1.4, 11.336], [-6.329, 4.2, 11.336], [-1.479, 2.8, 11.336], [-1.479, 5.6, 11.336], [-3.717, 1.4, 10.983], [-3.717, 4.2, 10.983], [-8.566, 2.8, 10.983], [-8.566, 0.0, 10.983], [-5.205, 5.6, 9.255], [-5.205, 2.8, 9.255], [-0.356, 1.4, 9.255], [-0.356, 4.2, 9.255], [-2.593, 0.0, 8.942], [-2.593, 2.8, 8.942], [-7.443, 1.4, 8.942], [-7.443, 4.2, 8.942], [-4.082, 4.2, 7.291], [-4.082, 1.4, 7.291], [-8.931, 5.6, 7.291], [-8.931, 2.8, 7.291], [-1.47, 4.2, 7.0], [-1.47, 1.4, 7.0], [-6.319, 5.6, 7.0], [-6.319, 2.8, 7.0]]}, "structure_after_dft": {"cell_A": [[0.0, 5.6, 0.0], [-9.699, 0.0, 0.0], [0.0, 0.0, 29.939]], "symbols": ["W", "S", "Se", "W", "S", "Se", "W", "S", "Se", "W", "S", "Se", "W", "S", "Se", "W", "S", "Se", "Ru", "Ru", "Ru", "Ru", "Ru", "Ru", "Ru", "Ru", "Ru", "Ru", "Ru", "Ru", "Ru", "Ru", "Ru", "Ru", "Ru", "Ru", "Ru", "Ru", "Ru", "Ru", "Ru", "Ru", "Ru", "Ru", "Ru", "Ru", "Ru", "Ru", "Ru", "Ru", "Ru", "Ru", "Ru", "Ru", "Ru", "Ru", "Ru", "Ru", "Ru", "Ru", "Ru", "Ru", "Ru", "Ru", "Ru", "Ru"], "positions_A": [[-15.338, 2.961, 21.377], [-15.336, 4.854, 22.873], [-15.276, 4.814, 19.653], [-16.927, 5.825, 21.322], [-16.959, 7.65, 22.885], [-16.913, 7.71, 19.593], [-12.083, 2.983, 21.341], [-12.064, 4.824, 22.893], [-12.088, 4.813, 19.603], [-13.676, 5.74, 21.373], [-13.692, 7.631, 22.878], [-13.732, 7.593, 19.662], [-8.839, 3.003, 21.336], [-8.839, 4.872, 22.854], [-8.866, 4.9, 19.635], [-10.485, 5.779, 21.345], [-10.456, 7.656, 22.857], [-10.483, 7.654, 19.616], [0.098, -0.047, 17.323], [0.018, 2.784, 17.329], [-4.763, 1.442, 17.33], [-4.83, 4.218, 17.333], [-7.011, 0.025, 16.994], [-7.037, 2.763, 17.072], [-2.163, 1.374, 17.009], [-2.195, 4.237, 17.071], [-8.576, 4.2, 15.408], [-8.576, 1.4, 15.408], [-3.726, 5.6, 15.408], [-3.726, 2.8, 15.408], [-5.964, 4.2, 15.06], [-5.964, 1.4, 15.06], [-1.114, 0.0, 15.06], [-1.114, 2.8, 15.06], [-7.452, 2.8, 13.358], [-7.452, 5.6, 13.358], [-2.602, 4.2, 13.358], [-2.602, 1.4, 13.358], [-4.84, 2.8, 13.01], [-4.84, 0.0, 13.01], [-9.69, 4.2, 13.01], [-9.69, 1.4, 13.01], [-6.329, 1.4, 11.35], [-6.329, 4.2, 11.35], [-1.479, 2.8, 11.35], [-1.479, 5.6, 11.35], [-3.717, 1.4, 10.996], [-3.717, 4.2, 10.996], [-8.566, 2.8, 10.996], [-8.566, 0.0, 10.996], [-5.205, 5.6, 9.286], [-5.205, 2.8, 9.286], [-0.356, 1.4, 9.286], [-0.356, 4.2, 9.286], [-2.593, 0.0, 8.957], [-2.593, 2.8, 8.957], [-7.443, 1.4, 8.957], [-7.443, 4.2, 8.957], [-4.082, 4.2, 7.341], [-4.082, 1.4, 7.341], [-8.931, 5.6, 7.341], [-8.931, 2.8, 7.341], [-1.47, 4.2, 7.049], [-1.47, 1.4, 7.049], [-6.319, 5.6, 7.049], [-6.319, 2.8, 7.049]]}}], "notes_on_the_results": {"notes": ["the sheet is polar, so its ionisation energy and affinity are those of the side that faces the contact; on the free sheet's far side the vacuum level differs from that side's by +0.71 eV, in r²SCAN", "the sheet is chemically bound, by over 1 J/m², so mixed states may lie in its gap, and the barriers only say where the free sheet's edges would lie"]}, "run_times": ["starting structure from the learned potential PET-MAD, 2 runs (58 to 66 atoms): 46 to 49 s each on 16 vCPUs (AMD EPYC).", "r²SCAN+rVV10 relaxation in our DFT code, 2 runs (58 to 66 atoms): 175 to 557 s each on 16 vCPUs (AMD EPYC, Intel Xeon).", "r²SCAN+rVV10 single point in our DFT code, 2 runs (58 to 66 atoms): 144 to 466 s each on 16 vCPUs (AMD EPYC, Intel Xeon).", "r²SCAN+rVV10 single points on the whole and its two parts in our DFT code, 2 runs (58 to 66 atoms): 142 to 241 s each on 16 vCPUs (AMD EPYC, Intel Xeon)."]}